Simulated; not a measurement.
{"formula": "BaGa2O4", "space_group": "Cmc2_1", "property": "band gap under pressure", "method": {"name": "r²SCAN, from cells of slightly less and more volume with the shape and atoms relaxed, at 0 K", "program": "dft", "known_error": "In our tests of r²SCAN on nine mostly stiff crystals without moments, the gap's dE/d ln V was on average 1.0 eV from the measured one and its dE/dP 7 meV per GPa, though a soft crystal's error per GPa can be many times that."}, "notes": ["The remaining notes are on the crystal's structure and ground state.", "The gap in r²SCAN is typically 20 to 30% too narrow, by our tests."], "caution": "Some of these results are doubtful; see the notes after them.", "values": {"gap_slope_with_pressure_meV_per_GPa": null, "gap_slope_with_log_volume_eV": null, "least_direct_gap_slope_with_log_volume_eV": null, "hydrostatic_bulk_modulus_GPa": 77.3}, "structure": {"cell": {"a": 8.51, "b": 18.835, "c": 5.337}, "sites": [["Ba", "4a", 0, 0.1195, 0], ["Ba", "4a", 0, 0.37, 0.4643], ["Ga", "8b", 0.2042, 0.2102, 0.4728], ["Ga", "8b", 0.216, 0.0442, 0.4935], ["O", "4a", 0, 0.0525, 0.4845], ["O", "4a", 0, 0.2205, 0.3655], ["O", "8b", 0.2101, 0.3732, 0.8515], ["O", "8b", 0.2116, 0.2107, 0.818], ["O", "8b", 0.2243, 0.4635, 0.324]], "relaxed_in": "r²SCAN", "starting_structure": "a guess, made by putting other elements into another crystal's structure, and relaxing or resizing it with learned potentials"}, "ground_state": {"method": "r²SCAN", "program": "dft", "energy_above_hull_meV_per_atom": 0, "band_gap_eV": 3.85, "magnetic_order": "none"}, "notes_on_the_results": {"notes": ["With 2% less and more volume (steps of 0.02 in ln V), and the shape and atoms relaxed, the pressure changes by +1.61 and −1.49 GPa, which is a bulk modulus of 77.3 GPa. Each 1% of volume changes a by 0.51%, b by 0.17% and c by 0.32%.", "The r²SCAN gap changes by +51 meV when squeezed and by −61 meV when stretched. Those make no single slope. The squeezed side alone gives a dE/d ln V of −2.56 eV and the stretched side −3.03, and neither counts as a result.", "The least direct gap changes by +44 meV when squeezed and by −53 meV when stretched. Those make no single slope. The squeezed side alone gives a dE/d ln V of −2.18 eV and the stretched side −2.67, and neither counts as a result."]}, "run_times": {"this_property": ["r²SCAN relaxation in a fixed cell, 6 runs (28 atoms, 96 k-points): from 19 s (1 step) to 74 s (6 steps) on 16 vCPUs (AMD EPYC), summing to 4.5 min.", "r²SCAN single point with band energies, 3 runs (28 atoms, 24 k-points): from 16 s (bands at 26 k-points) to 18 s (bands at 25 k-points) on 16 vCPUs (AMD EPYC), summing to 50 s.", "Together these used 86 vCPU-minutes."]}}